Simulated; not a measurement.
{"formula": "Ba3InN", "space_group": "P-1", "property": "plasma frequency and Fermi velocity", "method": {"name": "r²SCAN+rVV10", "program": "The DFT code and BoltzTraP2 26.3.1", "known_error": "In our tests on 28 metals, its plasma frequencies missed the measured ones by 13% in the median and were mostly too high, most of all in the magnets Fe and FeSn, at 1.7 and 2.6 times the measured."}, "notes": ["BoltzTraP2 interpolated the bands from 1172 irreducible k-points. The sums over the Fermi surface are at 300 K, without spin–orbit coupling. The plasma frequency is Drude's, unscreened. All electrons are taken to have one mean free path λ, which isn't calculated. Correlations that make electrons heavier are left out.", "These are the figures of the magnetic order that is given, and can change much with that order."], "structure": {"cell": {"a": 7.156, "b": 7.602, "c": 7.968, "alpha": 114.41, "beta": 94.86, "gamma": 102.27}, "sites": [["Ba", "2i", 0.0843, 0.2167, 0.4637], ["Ba", "2i", 0.3159, 0.1602, 0.9456], ["Ba", "2i", 0.3837, 0.7373, 0.3946], ["In", "2i", 0.114, 0.6376, 0.9387], ["N", "2i", 0.2663, 0.0316, 0.5983]], "relaxed_in": "r²SCAN+rVV10", "starting_structure": "a calculated one from the Alexandria database"}, "values": {"plasma_frequency_eV": 0.79, "rms_fermi_velocity_1e5_m_per_s": 1.67, "resistivity_times_mean_free_path_1e-16_ohm_m2": 144, "lowest_plasma_frequency_eV": 0.47, "highest_plasma_frequency_eV": 1.15, "resistivity_times_mean_free_path_along_best_axis_1e-16_ohm_m2": 72.2, "resistivity_times_mean_free_path_along_worst_axis_1e-16_ohm_m2": 386}, "ground_state": {"method": "r²SCAN+rVV10", "program": "dft", "energy_above_hull_meV_per_atom": 64, "magnetic_order": "antiferromagnetic"}, "notes_on_the_results": {"notes": ["The plasma frequency is 1.15 eV at 10° from [10−1], 0.58 at 17° from [101] and 0.47 at 8° from the normal to the ac plane, with a root mean square of 0.79. On their own k-mesh, these sums have 0.33 states per eV and atom at the Fermi level.", "The resistivity times λ is 72.2 × 10⁻¹⁶ Ω m² at 10° from [10−1], 227 at 17° from [101] and 386 at 6° from the normal to the ac plane, with a harmonic mean of 144.", "The remaining notes are on the crystal's structure and ground state.", "The crystal lies 64 meV per atom above another structure of this formula, one from our own calculations in space group C2/m.", "Each spin is spread over several atoms or lies between them. The spin density's absolute value adds up to 0.91 μB per formula unit, and the moments within atomic spheres, without their signs, to 0.12. The state that counts as parallel spins has a net moment of 0.85 μB per formula unit. DFT often gives a metal weak moments that the real one lacks, so this one's may not be real."]}, "run_times": {"this_property": ["r²SCAN+rVV10 single point with band energies, 8 runs (20 atoms, 147 k-points, spin-polarised): from 3.4 min (bands at 320 k-points) to 11 min (bands at 586 k-points) on 16 vCPUs (Intel Xeon), summing to 49 min.", "BoltzTraP2, band interpolation and Boltzmann transport, 4 runs (20 atoms, 14 bands): from 4 s (55 irreducible k-points) to 8 s (1,172 irreducible k-points) on 4 vCPUs, summing to 21 s.", "Together these used 13 vCPU-hours."]}}